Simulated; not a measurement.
{"material": "amorphous Fe₇₁B₂₉", "nominal_atomic_percent": {"B": 29.0, "Fe": 71.0}, "how_its_cells_were_made": "The learned potential PET-OMat-S 1.0 cooled 4 melts of about 100 atoms (starting temperature 2500 K) at 68 to 70 K/ps, with its pressure corrected to DFT's, to 45% of their starting temperature, and then to 300 K in a few ps. VASP, in r²SCAN at one k-point, with collinear spin from a ferromagnetic start, then relaxed each glass's atoms and volume at 0 K. So fast a quench leaves more disorder than a real glass has, and the composition may really crystallise or unmix.", "cell": "Number 1 of 4. One cell's values scatter about the glass's.", "atoms_in_the_cell": {"B": 28, "Fe": 69}, "structure": {"method": "A learned potential's quench, relaxed in r²SCAN by VASP.", "cubic_cell_side_angstrom": 9.87, "positions_angstrom": {"B": [[1.46, 2.33, 2.5], [2.09, 4.87, 9.79], [2.51, 7.43, 3.62], [4.9, 8.62, 2.0], [4.01, 4.42, 2.74], [0.15, 4.3, 4.56], [7.38, 9.15, 3.88], [7.3, 1.96, 2.17], [0.15, 9.67, 0.98], [6.75, 4.09, 4.82], [9.16, 7.01, 8.84], [1.78, 8.57, 7.03], [6.95, 9.08, 0.25], [7.79, 9.5, 7.15], [6.25, 6.08, 1.33], [8.82, 2.08, 9.34], [3.96, 6.55, 6.57], [3.72, 2.03, 0.57], [7.08, 6.36, 6.78], [5.1, 1.89, 9.26], [4.47, 9.86, 6.84], [6.58, 2.45, 5.6], [1.61, 4.86, 5.52], [2.63, 2.55, 7.37], [0.18, 6.43, 1.99], [9.68, 7.1, 5.49], [0.42, 1.13, 9.76], [3.21, 2.42, 5.6]], "Fe": [[5.65, 6.02, 5.32], [1.3, 6.98, 8.87], [8.95, 7.82, 0.77], [9.66, 8.42, 7.22], [3.33, 0.89, 8.71], [1.25, 8.14, 2.02], [2.35, 0.59, 6.61], [5.46, 5.92, 8.0], [4.83, 3.34, 4.53], [0.05, 2.38, 3.95], [4.44, 6.73, 2.46], [2.34, 3.72, 3.9], [6.96, 1.41, 0.27], [8.7, 3.84, 8.31], [9.35, 1.86, 1.62], [5.85, 0.48, 2.91], [3.58, 3.48, 8.93], [0.33, 0.17, 3.12], [1.35, 9.33, 9.02], [4.79, 0.29, 0.75], [5.48, 2.98, 1.56], [3.26, 9.26, 3.0], [8.22, 5.63, 4.84], [6.09, 3.66, 9.01], [5.94, 0.03, 8.38], [5.63, 8.03, 6.79], [7.43, 7.83, 8.32], [5.47, 8.23, 4.14], [2.26, 5.89, 1.85], [0.37, 4.26, 2.31], [9.43, 0.62, 5.79], [7.53, 1.75, 7.44], [3.19, 8.26, 0.57], [1.24, 2.89, 5.88], [2.72, 3.55, 1.38], [5.44, 7.59, 0.02], [1.29, 4.46, 7.78], [7.38, 5.77, 9.5], [9.06, 5.91, 7.19], [3.32, 6.0, 8.59], [9.82, 5.42, 0.14], [8.64, 9.87, 9.09], [2.05, 0.83, 1.22], [4.35, 0.79, 4.87], [0.8, 3.15, 0.0], [8.07, 9.78, 1.94], [7.84, 1.36, 4.06], [2.06, 1.1, 4.31], [3.46, 8.37, 5.49], [8.18, 5.79, 2.21], [3.73, 1.95, 2.76], [4.88, 2.08, 7.0], [7.95, 3.61, 3.25], [6.66, 4.26, 6.83], [3.41, 5.82, 4.48], [1.14, 8.59, 4.87], [0.47, 1.78, 7.79], [3.54, 4.4, 6.49], [8.67, 3.29, 5.87], [8.98, 7.8, 3.51], [8.02, 3.69, 0.82], [0.87, 6.14, 3.99], [6.48, 0.26, 5.69], [4.51, 5.14, 0.64], [6.8, 7.85, 2.11], [3.55, 8.32, 8.0], [1.8, 6.61, 6.48], [7.77, 7.98, 5.63], [5.98, 5.03, 3.07]]}}, "density": {"method": "The volume that VASP's r²SCAN gave after the learned potential's quench.", "known_error": "Against 31 measured amorphous metals it was 3% high on average, and its root-mean-square error in a change was 9%.", "g_per_cm3": 7.18}}